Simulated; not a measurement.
{"formula": "C30H26N4S4", "space_group": "P-1", "property": "effective masses", "method": {"name": "r²SCAN+rVV10 without spin–orbit coupling or phonons, as the bare bands' conductivity masses, averaged over each edge's carriers at 300 K", "program": "The DFT code and BoltzTraP2 26.3.1"}, "notes": ["A carrier's mass is the harmonic mean over directions.", "The distance to the next band is the least at one k-point, among the states within 0.1 eV of the edge.", "Values are capped at 50 mₑ. A heavier mass is only rough, and the interpolation's noise can make it far too light.", "Coordinates of k are in the reciprocal axes of the conventional cell.", "The remaining notes are on the crystal's structure and ground state.", "In a crystal of molecules, the gap in r²SCAN+rVV10 was typically 35 to 45% narrower than by G₀W₀ in our tests."], "caution": "The crystal's structure or ground state is in some doubt; see the notes after the results.", "values": {"electron_mass_mₑ": 4.9, "electron_masses_by_direction_mₑ": {"at 14° from the normal to the bc plane": 2.5, "at 15° from [01−1]": 6.9, "at 20° from b": 14}, "electron_density_of_states_mass_mₑ": 5.1, "effective_density_of_conduction_states_at_300_K_per_cm3": 2.9e+20, "conduction_bottom_at": "zone-boundary point k = (0, 0.5, 0.5)", "distance_to_the_next_conduction_band_eV": 0.01, "hole_mass_mₑ": 5.7, "hole_masses_by_direction_mₑ": {"along [10−1]": 2.5, "at 25° from a": 8.4, "at 10° from b": "over 50"}, "hole_density_of_states_mass_mₑ": 6.5, "effective_density_of_valence_states_at_300_K_per_cm3": 4.1e+20, "valence_top_at": "zone-boundary point k = (0.5, 0.5, 0.5)", "distance_to_the_next_valence_band_eV": 0.05}, "structure": {"cell": {"a": 7.938, "b": 8.6, "c": 11.029, "alpha": 75.33, "beta": 67.75, "gamma": 64.78}, "sites": [["C", "2i", 0.0318, 0.494, 0.1622], ["C", "2i", 0.1245, 0.5939, 0.0639], ["C", "2i", 0.156, 0.1371, 0.6201], ["C", "2i", 0.1144, 0.3157, 0.1581], ["C", "2i", 0.1122, 0.9703, 0.8186], ["C", "2i", 0.1412, 0.7902, 0.4878], ["C", "2i", 0.283, 0.2464, 0.0576], ["C", "2i", 0.2913, 0.9481, 0.8263], ["C", "2i", 0.3373, 0.1265, 0.6196], ["C", "2i", 0.3228, 0.6357, 0.4937], ["C", "2i", 0.3659, 0.3593, 0.9637], ["C", "2i", 0.4059, 0.0285, 0.7236], ["C", "2i", 0.3689, 0.5579, 0.2733], ["C", "2i", 0.3906, 0.6028, 0.6008], ["C", "2i", 0.4341, 0.5303, 0.3907], ["H", "2i", 0.1015, 0.4459, 0.7615], ["H", "2i", 0.0652, 0.7333, 0.0641], ["H", "2i", 0.016, 0.9123, 0.8963], ["H", "2i", 0.0478, 0.2306, 0.2314], ["H", "2i", 0.103, 0.8734, 0.5614], ["H", "2i", 0.1603, 0.8653, 0.3908], ["H", "2i", 0.212, 0.5873, 0.3016], ["H", "2i", 0.3057, 0.6848, 0.6804], ["H", "2i", 0.4218, 0.1917, 0.5387], ["H", "2i", 0.3395, 0.8683, 0.909], ["H", "2i", 0.3493, 0.1082, 0.0508], ["H", "2i", 0.4475, 0.4452, 0.2183], ["H", "2i", 0.5476, 0.0145, 0.7245], ["N", "2i", 0.0459, 0.0607, 0.7172], ["N", "2i", 0.2886, 0.5297, 0.966], ["S", "2i", 0.0758, 0.2577, 0.4834], ["S", "2i", 0.4105, 0.7395, 0.1551]], "relaxed_in": "r²SCAN+rVV10", "starting_structure": "a measured one from the Crystallography Open Database"}, "ground_state": {"method": "r²SCAN+rVV10", "program": "dft", "energy_above_hull_meV_per_atom": 204, "magnetic_order": "none"}, "notes_on_the_results": {"notes": ["Holes, whose edge lies at the zone-boundary point k = (0.5, 0.5, 0.5): 2.55 mₑ along [10−1], 8.41 at 25° from a and 64 at 10° from b, with a harmonic mean of 5.70. Their density-of-states mass, with all bands and valleys, is 6.46 mₑ. At the edge's own wavevector, the next band lies 0.23 eV lower. Among the states within 0.1 eV of the edge, that vertical distance falls to about 0.05 eV.", "The remaining notes are on the crystal's structure and ground state.", "Its volume ends 8% smaller and its cell's a ends 6% shorter than in the measured structure from which it began. The calculation leaves out thermal and zero-point expansion."], "on_the_method": {"known_error": "We have no test on crystals of molecules or on bands as narrow as its electrons' and holes', whose masses depend strongly on the functional, and whose real carriers often hop as small polarons."}}, "run_times": {"this_property": ["r²SCAN+rVV10 single point with band energies, 5 runs (64 atoms, 18 k-points): from 32 s (bands at 320 k-points) to 93 s (bands at 298 k-points) on 16 vCPUs, summing to 5.1 min.", "BoltzTraP2, band interpolation and Boltzmann transport (64 atoms, 10 bands, 407 irreducible k-points): 6 s on 4 vCPUs (AMD EPYC).", "Together these used 82 vCPU-minutes."]}}